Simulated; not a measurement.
{"formula": "KLuW2O8", "space_group": "C2/c", "property": "relaxed structure and ground state", "method": {"name": "revPBE", "program": "dft", "in_general": "The crystal is relaxed with density functional theory in a plane-wave PAW code, using revPBE, a GGA functional, with spin. DFT starts from a learned potential's guess (PET-MAD or PET-OMat) where that lies near the starting structure, and from the starting structure too where the guess goes far. A few collinear magnetic orders are tried wherever a moment survives, and the relaxation keeps the starting symmetry unless such an order lowers it. All this is at 0 K, for perfectly ordered crystals, without zero-point energy, spin–orbit coupling, a Hubbard U or long-range dispersion forces."}, "structure": {"cell": {"a": 11.027, "b": 10.433, "c": 7.715, "beta": 131.6}, "sites": [["K", "4e", 0, 0.2011, 0.25], ["Lu", "4e", 0, 0.776, 0.25], ["W", "8f", 0.1955, 0.4967, 0.2339], ["O", "8f", 0.0162, 0.3909, 0.9584], ["O", "8f", 0.1386, 0.0934, 0.7022], ["O", "8f", 0.1905, 0.4239, 0.4391], ["O", "8f", 0.208, 0.1486, 0.1152]], "relaxed_in": "revPBE", "starting_structure": "a measured one from the Crystallography Open Database", "before_relaxation": {"space_group": "C2/c", "cell": {"a": 10.591, "b": 10.245, "c": 7.5, "beta": 130.73}, "sites": [["K", "4e", 0, 0.201, 0.25], ["Lu", "4e", 0, 0.7718, 0.25], ["W", "8f", 0.1971, 0.4999, 0.2356], ["O", "8f", 0.0233, 0.3894, 0.9686], ["O", "8f", 0.1266, 0.083, 0.6891], ["O", "8f", 0.1901, 0.4232, 0.4421], ["O", "8f", 0.2212, 0.1588, 0.1218]]}}, "values": {"volume_Å3_per_atom": 13.83, "density_g_per_cm3": 7.1, "formation_energy_eV_per_atom": -2.388, "band_gap_eV": 3.6, "least_direct_gap_eV": 3.69, "magnetic_order": "none"}, "measured": ["Measured at an unlisted temperature: a = 10.591 Å, b = 10.245 Å, c = 7.500 Å and β = 130.73° (Wang et al., Crystal Growth & Design, 2005; COD 4505086). The relaxed volume is 7.6% larger. In the measured cell, the relaxed fractional coordinates put every atom within 0.16 Å of its measured place."], "notes_on_the_results": {"notes": ["Relaxed KLuW₂O₈: space group C2/c, 24 atoms in the primitive cell, 13.83 Å³ per atom, 7.10 g/cm³", "Neighbours: K has 12 O (10 at 2.81 to 3.13 and 2 at 3.56 Å) [2 more O at 3.98 Å]. Lu has 8 O (2 at 2.25, 4 at 2.29 and 2 at 2.96 Å). W has 6 O (5 at 1.79 to 2.10 and 1 at 2.39 Å) [WO₆ octahedron, uneven bonds, angles 73 to 103°]. O1 has 2 W at 2.02 and 2.10 Å, 1 Lu at 2.29 Å and 1 K at 3.09 Å. O2 has 1 W at 1.81 Å, 1 Lu at 2.25 Å and 2 K at 2.95 and 3.56 Å. O3 has 2 W at 1.79 and 2.39 Å (134° apart) and 2 K at 2.81 and 2.87 Å. O4 has 1 W at 1.83 Å, 2 Lu at 2.29 and 2.96 Å and 1 K at 3.13 Å. The shortest W–W distance is 3.31 Å, Lu–W 3.67 Å, K–W 3.69 Å and K–Lu 3.87 Å.", "Formation energy: −2.388 eV per atom, from bcc K (space group Im-3m), hcp Lu (space group P6_3/mmc), bcc W (space group Im-3m) and O₂ molecules.", "Magnetism: no moments survive from a start with parallel spins.", "Band gap (revPBE): 3.60 eV, indirect, from the zone-boundary point k = (0, 1, 0) to Γ. The least direct gap is 3.69 eV, at a point near k = (0, 0.5, 0). Here k is in the reciprocal axes of the conventional cell."]}, "run_times": {"this_calculation": ["revPBE single point (24 atoms, 3×3×3 k-mesh, spin-polarised): 12 s on 4 vCPUs (AMD EPYC).", "revPBE single point (24 atoms, 5×5×5 k-mesh): 36 s on 16 vCPUs (Intel Xeon).", "revPBE relaxation (24 atoms, 3×3×3 k-mesh, 9 steps): 16 s on 4 vCPUs (AMD EPYC).", "revPBE single point with band energies (24 atoms, 3×3×3 k-mesh, bands at 74 k-points): 9 s on 16 vCPUs (Intel Xeon).", "revPBE single point with band energies (24 atoms, 3×3×3 k-mesh, bands at 20 k-points): 11 s on 4 vCPUs (AMD EPYC).", "Together these used 15 vCPU-minutes."]}}